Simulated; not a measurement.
{"material": "amorphous SiO₂/largely crystalline HfO₂ with an oxide layer of 50% Al and 50% Ta, at 10.9×10¹⁴ cations/cm²", "family": "thinner and thicker dipole layers between amorphous silica and largely crystalline hafnia", "design": {"dopant": "Ta", "codopant": "Al", "share": 50, "cations": 12}, "added_cations_1e14_per_cm2": {"Al": 5.44, "Ta": 5.44}, "method": "Learned potentials made this structure. NEP89 quenched the two films, and PET-MAD relaxed them, and then, with every mass set to 25 u, melted the middle of the stack at 5000 K, held it at 3200 K for 4.5 ps, cooled it to 1400 K in 9 ps and then to 100 K, and relaxed it. r²SCAN at 500 eV (PAW, Γ point, dipole correction) then relaxed it for up to 12 steps, towards 0.12 eV/Å. Atoms tagged 0 stayed where the potentials put them, and those tagged 2 moved as one body. The undoped stacks' and crystalline oxides' values were calculated beforehand in the DFT code, with the same PAW files. A threshold shift is the vacuum step of a blank, which is the same stack with a layer of HfO₂, less this stack's. The blank's layer has as many cations as this one. What HSE06 adds to the blank is taken from a blank with eight. No cell was tested for whether bonds still join the silica to the hafnia.", "check_against_measurements": "At this dose the method failed its check. With La, Al and Y, mean shifts from the blank were 0.37 V off, where predicting no shift gives 0.29, though the three came out in the measured order. From the stack with no layer, which wasn't the check's zero, they were 0.20 V off. The measured values were interpolated or scaled from other doses, and the other elements and quantities are unchecked at this one. Measured with Al alone, in other stacks: +40 mV for each 10¹⁴/cm² (Suarez-Segovia et al., IEEE Electron Device Letters), and +0.12 V for 0.56 nm of its oxide (Zheng et al., IEEE Transactions on Electron Devices, 2022). Measured with Ta alone, in other stacks: about +0.1 V from a cap of unknown dose (Sato et al., VLSI Symposium 2008).", "limits": "There is no silicon channel, gate metal or fixed charge, and the layer was put at the interface by hand. The potentials have no explicit long-range electrostatics. PET-MAD's energies favour large dipoles more than r²SCAN's do, so it probably exaggerates differences between layers. The slab's free faces can set its gap. The melt's height is fixed by an assumed volume for each oxide, which the added thickness mostly repeats.", "note": "This is one small glass. Its step scatters from glass to glass by 0.6 to 1.2 V, depending on the layer, so only the mean of many is a prediction. A state's shares are as the DFT code divides it among the atoms, and another division would give other shares.", "zero_of_the_shifts": "The blank only adds HfO₂ to HfO₂, which should shift nothing, yet its vacuum step lies 0.41 ± 0.05 V from that of the stack with no layer, for an unknown cause. So the zero of these shifts is unsure by about that much, and those from the blank were mostly more negative than the measured ones.", "threshold_shift_of_all_cells_V": {"mean": 0.024, "standard_error": 0.073, "cells": 128, "mean_from_the_stack_with_no_layer": 0.434}, "r2SCAN": {"vacuum_step_hafnia_less_silica_eV": -1.099, "slab_gap_eV": 4.365, "highest_filled_state_shares": {"Si": 0.02, "O": 0.94, "Hf": 0.01, "Al": 0.01, "Ta": 0.01}, "lowest_empty_state_shares": {"Si": 0.01, "O": 0.37, "Hf": 0.11, "Al": 0.01, "Ta": 0.5}, "threshold_shift_V": -0.654, "largest_force_left_eV_per_angstrom": 0.09, "dopants": {"Al": {"effective_coordination_number": 4.02, "oxygen_bond_angstrom": 1.784, "share_of_its_oxygens_on_Si": 0.27, "share_of_its_oxygens_on_Hf": 0.5}, "Ta": {"effective_coordination_number": 4.37, "oxygen_bond_angstrom": 1.887, "share_of_its_oxygens_on_Si": 0.23, "share_of_its_oxygens_on_Hf": 0.54}}, "Si_O_Si_bridges": 41, "oxygens_on_one_Si": 14, "O_O_bonds": 0}, "structure_from_the_learned_potentials": {"cell_angstrom": [10.5, 10.5, 30.0], "elements": "Si O O O O O O O O O Si O Si O O Si Si Si O O O O Si O O O O O Si O O Si O O O Si Si O O O O O O O O Si O Si O O Si Si Si O Si Si Si Si O O Si O O Si O O O Si O O Si O O O Hf Hf Hf O O Hf Hf O O O O Hf O O O Hf O O Hf O O O Hf O O Hf Hf Hf O Hf O O O O Hf O Hf O O O Hf Hf O O O O Hf O Hf O Hf O O O O Hf O O O O O O O Hf O O O O Hf Hf O O O O Al Al Ta O O O O O Ta Al O O O Ta O Ta O O Al O Ta O O O O Al O Ta O O O Al", "tags": "101111111000101100001001001001001111110001001000101111111000110011000111211211111111222211121212121221211221222221112122212122121222112111211222111111111111111111111111111111111111", "positions_angstrom": [[5.76, 2.91, 13.218], [1.604, 3.578, 8.412], [8.948, 1.533, 9.605], [0.071, 2.826, 11.104], [8.43, 7.37, 14.27], [8.266, 9.607, 9.572], [3.637, 9.954, 12.536], [4.756, 6.452, 11.1], [3.903, 0.923, 10.386], [5.848, 6.997, 8.774], [1.526, 3.075, 6.878], [8.261, 9.441, 5.147], [8.171, 1.293, 14.148], [1.726, 1.472, 6.813], [9.344, 8.488, 11.783], [9.582, 9.734, 12.791], [8.939, 3.014, 5.794], [4.393, 4.19, 6.82], [9.164, 0.213, 7.27], [5.529, 4.785, 5.762], [2.71, 9.246, 9.786], [5.599, 0.946, 5.976], [9.341, 0.075, 5.653], [10.231, 0.449, 11.93], [7.541, 5.536, 7.332], [2.897, 3.779, 6.215], [3.333, 5.31, 12.955], [0.413, 10.182, 5.391], [8.28, 0.438, 8.591], [0.855, 7.328, 16.158], [4.138, 5.215, 8.053], [7.196, 8.347, 5.78], [2.036, 6.236, 9.042], [6.985, 7.797, 11.19], [0.774, 0.489, 9.63], [10.26, 1.348, 10.565], [1.248, 9.5, 9.209], [5.225, 3.328, 14.684], [1.435, 9.415, 7.631], [3.192, 10.084, 5.743], [8.231, 4.339, 5.09], [8.203, 10.38, 13.352], [5.116, 2.912, 7.516], [6.744, 0.899, 8.306], [8.492, 6.973, 9.446], [7.1, 5.345, 5.772], [7.702, 2.66, 6.817], [7.386, 6.855, 8.276], [5.134, 9.065, 10.274], [7.171, 6.848, 5.092], [2.756, 4.797, 8.971], [5.633, 7.541, 10.332], [4.222, 5.018, 11.646], [7.316, 2.425, 13.37], [4.088, 10.019, 9.544], [8.373, 8.256, 10.482], [3.655, 0.996, 12.002], [1.708, 10.411, 6.374], [7.702, 8.119, 7.309], [9.097, 1.572, 5.002], [6.947, 7.541, 14.89], [0.074, 5.675, 10.533], [4.488, 10.1, 7.972], [6.295, 1.896, 7.114], [0.37, 8.216, 9.647], [4.959, 1.603, 12.712], [5.653, 8.899, 5.797], [4.717, 10.113, 6.363], [10.487, 3.394, 6.304], [3.331, 4.334, 10.432], [1.099, 6.851, 10.232], [1.918, 7.287, 11.526], [4.65, 5.891, 24.998], [1.391, 5.888, 21.328], [3.126, 0.574, 17.252], [6.089, 9.394, 23.471], [9.061, 4.273, 17.124], [3.807, 4.461, 19.754], [6.4, 5.911, 21.215], [2.283, 3.984, 20.94], [2.237, 7.79, 20.842], [10.489, 0.511, 19.375], [10.028, 2.536, 17.601], [9.231, 8.034, 19.375], [2.208, 5.893, 24.947], [0.838, 2.393, 23.466], [9.901, 9.393, 24.998], [4.974, 0.644, 23.18], [0.825, 4.031, 19.622], [4.815, 2.497, 19.742], [7.669, 1.184, 18.66], [10.223, 7.643, 23.183], [5.303, 5.815, 19.303], [4.975, 7.642, 23.185], [4.051, 10.403, 15.459], [10.224, 4.144, 23.182], [7.376, 0.712, 20.83], [2.208, 2.394, 24.939], [0.542, 5.068, 17.416], [8.754, 4.142, 24.575], [6.092, 2.393, 23.476], [7.705, 4.163, 20.846], [9.901, 5.892, 24.998], [7.776, 7.71, 20.899], [1.192, 7.442, 19.235], [4.974, 4.142, 23.184], [2.25, 0.641, 22.984], [6.292, 3.99, 19.387], [0.839, 5.894, 23.472], [2.208, 9.397, 24.945], [3.502, 4.141, 24.572], [7.459, 2.396, 24.954], [7.502, 4.138, 22.991], [6.626, 7.723, 19.14], [4.845, 5.061, 15.546], [10.309, 6.007, 19.344], [7.502, 0.648, 22.991], [8.835, 2.261, 20.886], [7.501, 7.643, 22.99], [4.649, 9.392, 24.995], [3.502, 0.641, 24.57], [8.664, 9.664, 21.046], [6.088, 5.892, 23.474], [5.228, 5.536, 17.391], [3.503, 7.641, 24.573], [7.459, 9.396, 24.945], [6.271, 9.244, 21.357], [2.252, 4.144, 22.986], [4.156, 9.578, 17.969], [8.753, 7.642, 24.574], [9.902, 2.392, 24.995], [10.223, 0.642, 23.18], [0.831, 9.209, 21.332], [9.186, 9.023, 16.972], [4.65, 2.39, 24.998], [3.258, 9.72, 20.782], [8.748, 6.152, 17.881], [4.895, 9.178, 19.711], [7.459, 5.894, 24.947], [9.725, 1.757, 14.406], [8.957, 5.957, 20.928], [2.251, 7.642, 22.989], [0.839, 9.393, 23.47], [8.754, 0.642, 24.574], [2.306, 1.679, 12.635], [0.653, 6.315, 13.825], [3.639, 2.362, 21.357], [4.976, 1.905, 17.535], [9.925, 4.383, 11.364], [2.235, 6.687, 13.082], [0.204, 9.019, 15.982], [0.075, 9.49, 14.085], [8.95, 4.054, 19.227], [6.05, 6.21, 14.588], [7.428, 0.918, 15.571], [1.425, 9.982, 16.943], [6.81, 1.754, 17.135], [10.124, 9.464, 20.074], [6.335, 2.493, 21.363], [3.079, 7.789, 14.215], [2.919, 1.453, 19.134], [4.256, 9.2, 14.127], [8.899, 4.86, 12.59], [1.063, 5.459, 15.656], [2.901, 5.365, 15.748], [7.265, 3.47, 16.715], [9.344, 5.957, 13.812], [2.036, 1.604, 15.615], [1.134, 2.066, 14.139], [9.542, 5.009, 15.326], [5.554, 0.609, 19.876], [1.185, 3.841, 14.385], [6.93, 7.862, 16.451], [8.056, 7.798, 17.788], [5.474, 4.06, 12.095], [10.216, 2.38, 19.484], [6.05, 8.702, 14.108], [1.139, 2.166, 21.218], [4.061, 7.288, 20.055], [2.565, 0.919, 21.029]]}, "structure_after_r2SCAN": {"cell_angstrom": [10.5, 10.5, 30.0], "elements": "Si O O O O O O O O O Si O Si O O Si Si Si O O O O Si O O O O O Si O O Si O O O Si Si O O O O O O O O Si O Si O O Si Si Si O Si Si Si Si O O Si O O Si O O O Si O O Si O O O Hf Hf Hf O O Hf Hf O O O O Hf O O O Hf O O Hf O O O Hf O O Hf Hf Hf O Hf O O O O Hf O Hf O O O Hf Hf O O O O Hf O Hf O Hf O O O O Hf O O O O O O O Hf O O O O Hf Hf O O O O Al Al Ta O O O O O Ta Al O O O Ta O Ta O O Al O Ta O O O O Al O Ta O O O Al", "tags": "101111111000101100001001001001001111110001001000101111111000110011000111211211111111222211121212121221211221222221112122212122121222112111211222111111111111111111111111111111111111", "positions_angstrom": [[5.459, 2.797, 13.115], [1.604, 3.578, 8.412], [8.969, 1.504, 9.621], [-0.015, 2.77, 11.209], [8.114, 7.227, 14.16], [8.231, 9.598, 9.553], [3.333, 9.859, 12.4], [4.681, 6.456, 11.108], [3.746, 0.863, 10.275], [5.848, 6.997, 8.774], [1.526, 3.075, 6.878], [8.261, 9.441, 5.147], [7.782, 1.141, 13.991], [1.726, 1.472, 6.813], [9.311, 8.456, 11.709], [9.334, 9.69, 12.736], [8.939, 3.014, 5.794], [4.393, 4.19, 6.82], [9.164, 0.213, 7.27], [5.529, 4.785, 5.762], [2.705, 9.094, 9.74], [5.599, 0.946, 5.976], [9.341, 0.075, 5.653], [10.187, 0.439, 12.048], [7.541, 5.536, 7.332], [2.897, 3.779, 6.215], [3.24, 5.284, 12.996], [0.413, 10.182, 5.391], [8.28, 0.438, 8.591], [0.203, 7.002, 15.988], [4.138, 5.215, 8.053], [7.196, 8.347, 5.78], [2.014, 6.26, 8.937], [6.958, 7.746, 11.164], [0.758, 0.379, 9.743], [10.244, 1.296, 10.615], [1.238, 9.419, 9.21], [4.744, 3.162, 14.519], [1.435, 9.415, 7.631], [3.192, 10.084, 5.743], [8.231, 4.339, 5.09], [7.879, 10.345, 12.998], [5.116, 2.912, 7.516], [6.744, 0.899, 8.306], [8.497, 6.956, 9.427], [7.1, 5.345, 5.772], [7.702, 2.66, 6.817], [7.386, 6.855, 8.276], [5.117, 9.053, 10.279], [7.171, 6.848, 5.092], [2.724, 4.816, 8.93], [5.592, 7.519, 10.331], [4.1, 5.034, 11.629], [7.016, 2.4, 13.328], [4.044, 9.948, 9.515], [8.323, 8.234, 10.437], [3.435, 0.904, 11.881], [1.708, 10.411, 6.374], [7.702, 8.119, 7.309], [9.097, 1.572, 5.002], [6.571, 7.311, 14.658], [0.041, 5.515, 10.308], [4.488, 10.1, 7.972], [6.295, 1.896, 7.114], [0.327, 8.151, 9.605], [4.779, 1.447, 12.566], [5.653, 8.899, 5.797], [4.717, 10.113, 6.363], [10.487, 3.394, 6.304], [3.19, 4.39, 10.43], [1.027, 6.755, 10.14], [1.782, 7.091, 11.501], [3.896, 5.39, 24.704], [0.649, 5.405, 21.02], [2.59, 0.195, 16.996], [5.334, 8.893, 23.178], [8.503, 3.854, 16.789], [3.095, 3.981, 19.454], [5.657, 5.435, 20.923], [1.578, 3.482, 20.649], [1.53, 7.311, 20.548], [9.75, 0.038, 19.115], [9.438, 2.107, 17.297], [8.557, 7.498, 19.194], [1.454, 5.392, 24.653], [0.084, 1.892, 23.172], [9.146, 8.891, 24.704], [4.22, 0.142, 22.886], [0.102, 3.534, 19.371], [4.135, 2.038, 19.482], [7.036, 0.836, 18.37], [9.468, 7.142, 22.89], [4.582, 5.342, 18.996], [4.221, 7.141, 22.891], [3.872, 10.278, 15.32], [9.47, 3.642, 22.888], [6.686, 0.249, 20.548], [1.454, 1.892, 24.646], [-0.027, 4.644, 17.208], [8.0, 3.64, 24.281], [5.337, 1.891, 23.183], [6.998, 3.686, 20.541], [9.146, 5.391, 24.704], [7.04, 7.206, 20.635], [0.506, 6.968, 18.941], [4.22, 3.64, 22.89], [1.496, 0.139, 22.691], [5.59, 3.54, 19.092], [0.085, 5.392, 23.178], [1.454, 8.895, 24.651], [2.748, 3.639, 24.279], [6.705, 1.894, 24.66], [6.748, 3.637, 22.697], [5.951, 7.248, 18.86], [4.318, 4.967, 15.158], [9.638, 5.522, 19.109], [6.748, 0.147, 22.697], [8.105, 1.814, 20.618], [6.747, 7.141, 22.696], [3.895, 8.891, 24.702], [2.748, 0.14, 24.276], [7.924, 9.184, 20.75], [5.334, 5.39, 23.18], [4.64, 5.223, 17.062], [2.749, 7.14, 24.28], [6.704, 8.895, 24.651], [5.528, 8.736, 21.077], [1.498, 3.643, 22.692], [3.521, 9.125, 17.654], [7.999, 7.141, 24.28], [9.148, 1.89, 24.701], [9.468, 0.141, 22.886], [0.107, 8.717, 21.047], [8.587, 8.692, 16.954], [3.895, 1.889, 24.705], [2.544, 9.252, 20.472], [8.139, 5.718, 17.57], [4.196, 8.707, 19.422], [6.705, 5.392, 24.653], [9.306, 1.604, 14.313], [8.216, 5.431, 20.66], [1.497, 7.141, 22.696], [0.085, 8.892, 23.176], [8.0, 0.141, 24.281], [2.112, 1.64, 12.436], [0.307, 6.031, 13.624], [2.922, 1.876, 21.09], [4.336, 1.563, 17.332], [9.806, 4.347, 11.239], [1.94, 6.528, 13.102], [-0.404, 8.714, 15.941], [-0.37, 9.367, 14.105], [8.244, 3.581, 18.891], [5.793, 5.927, 14.318], [6.946, 0.594, 15.289], [0.861, 9.63, 16.863], [6.162, 1.369, 16.845], [9.399, 8.989, 19.805], [5.604, 2.014, 21.074], [2.742, 7.705, 14.178], [2.27, 1.002, 18.865], [3.955, 9.075, 13.974], [8.577, 4.884, 12.228], [0.556, 5.145, 15.5], [2.379, 5.318, 15.537], [6.689, 3.067, 16.486], [8.965, 5.796, 13.611], [1.553, 1.07, 15.241], [0.714, 1.775, 13.829], [9.052, 4.715, 15.032], [4.908, 0.124, 19.561], [0.838, 3.513, 14.314], [6.39, 7.613, 16.212], [7.445, 7.365, 17.585], [5.272, 3.978, 12.014], [9.483, 1.907, 19.18], [5.708, 8.46, 13.83], [0.418, 1.666, 20.918], [3.351, 6.823, 19.754], [1.85, 0.439, 20.745]]}, "run_times": ["melt and quench of 2 cells with the learned potential PET-MAD, 64 runs (180 atoms): 3,320 to 6,117 s each on 4 vCPUs (AMD EPYC, Intel Xeon).", "r²SCAN relaxation, 128 runs (180 atoms): 128 to 906 s each on 16 vCPUs (AMD EPYC, Intel Xeon).", "HSE06 single point, 4 runs (180 atoms): 454 to 671 s each on 16 vCPUs (AMD EPYC)."]}